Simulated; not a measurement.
{"formula": "Ag2Cu2Cl5", "space_group": "P2_1/m", "property": "relaxed structure and formation energy", "method": {"name": "r²SCAN+rVV10", "program": "dft", "known_error": "On layered crystals in our tests, it missed measured formation enthalpies by 0.08 eV per atom and volumes by 1.9% on average. Its competing phases and elements may have used any of our builds. Put on one zero, their energies agreed within 0.13 meV per atom in nine of ten, but about one magnetic run in fifty ended in another state."}, "notes": ["The hull is built from a list of measured and predicted phases of these elements, in the same method. Most of those were relaxed by a learned potential and then loosely by DFT, which in a few left the potential's cell as it was.", "In our tests the cohesive energies of 22 transition metals missed by 0.4 eV per atom on average, and a compound carries its elements' errors in proportion.", "A label such as Ag1 counts that element's sites, in the structure's order.", "The formation energy is relative to fcc Ag, fcc Cu and Cl₂ molecules.", "r²SCAN binds monovalent Cu in halides too weakly against divalent Cu and the metal, by 0.3 to 0.5 eV for each Cu atom in our tests against measurement. So it makes the real CuCl, CuBr and CuI unstable, and halides with less Cu too stable.", "Its gap is called direct or indirect in the zone of the magnetic cell, which is twice as large as the crystal's primitive cell and folds its bands.", "Without a U, the gap in r²SCAN+rVV10 of a compound with moments on an open d shell can be several times too narrow.", "r²SCAN+rVV10 can choose the wrong magnetic order, or give one to a crystal that really has none."], "values": {"formation_energy_eV_per_atom": -0.675, "energy_above_hull_meV_per_atom": 40, "cohesive_energy_eV_per_atom": 3.03, "band_gap_eV": 0.31, "gap_is_direct": false, "least_direct_gap_eV": 0.38, "density_g_per_cm3": 4.61, "volume_Å3_per_atom": 20.8, "magnetic_order": "antiferromagnetic", "kind_of_order_is_decided_in_this_method": true, "net_moment_μB_per_formula_unit": 0.0, "dimensions_of_bonding": 2, "is_polar": false, "nearest_neighbours_Å": {"Cu–Cl": 2.17, "Ag–Cl": 2.63}, "neighbours": {"Ag1": "5 Cl (2 at 2.63 and 3 at 2.69 Å) and 1 Ag at 3.09 Å", "Ag2": "6 Cl (2 at 2.68, 2 at 2.80 and 2 at 2.82 Å) and 1 Ag at 3.09 Å [AgCl₆ trigonal prism]", "Cu": "4 Cl (3 at 2.17 to 2.32 and 1 at 2.73 Å) and 1 Cu at 2.85 Å [CuCl₄, with angles of 91 to 146°]", "Cl1": "4 Ag (2 at 2.69 and 2 at 2.80 Å) and 2 Cu at 2.73 Å", "Cl2": "2 Cu at 2.32 Å (130° apart) and 1 Ag at 2.69 Å", "Cl3": "2 Cu at 2.17 Å (82° apart)", "Cl4": "1 Cu at 2.20 Å and 3 Ag (1 at 2.63, 1 at 2.68 and 1 at 2.82 Å)"}, "shortest_distances_of_other_pairs_Å": {"Ag–Cu": 3.51}, "lowest_mixture_of_other_formulas": [{"formula": "AgCl", "space_group": "Fm-3m", "share_of_atoms": 0.444, "formation_energy_eV_per_atom": -0.673, "structure_is_from": "the Materials Project"}, {"formula": "Cu3Cl4", "space_group": "I-42m", "share_of_atoms": 0.389, "formation_energy_eV_per_atom": -0.725, "structure_is_from": "OQMD"}, {"formula": "CuCl2", "space_group": "C2/m", "share_of_atoms": 0.167, "formation_energy_eV_per_atom": -0.804, "structure_is_from": "the Materials Project"}], "energy_above_that_mixture_meV_per_atom": 40}, "structure": {"cell": {"a": 6.438, "b": 7.049, "c": 8.8, "beta": 110.36}, "sites": [["Ag", "2e", 0.3175, 0.25, 0.1585], ["Ag", "2e", 0.6542, 0.25, 0.9804], ["Cu", "4f", 0.006, 0.0479, 0.694], ["Cl", "2a", 0, 0, 0], ["Cl", "2e", 0.1381, 0.25, 0.3931], ["Cl", "2e", 0.7352, 0.25, 0.6112], ["Cl", "4f", 0.3676, 0.0067, 0.7802]], "relaxed_in": "r²SCAN+rVV10", "before_relaxation": {"source": "a calculated one from the Alexandria database", "space_group": "C2/m", "cell": {"a": 20.141, "b": 3.755, "c": 6.678, "beta": 108.91}, "sites": [["Ag", "4i", 0.432, 0, 0.7238], ["Cu", "4i", 0.1552, 0, 0.9022], ["Cl", "2a", 0, 0, 0], ["Cl", "4i", 0.1078, 0, 0.5565], ["Cl", "4i", 0.3192, 0, 0.9045]]}}, "notes_on_the_results": {"notes": ["DFT reaches this structure both by itself and after a learned potential has taken the relaxation's first steps. No distortion of lower symmetry was looked for, except any that an order of spins or orbitals brings, so the crystal may be unstable against one.", "The crystal's relaxation began in space group C2/m with 9 atoms in the primitive cell, and didn't keep that symmetry.", "Through its 5 Cl, Ag1 shares edges with 4 Ag and 2 Cu, and corners with 2 Ag (Ag–Cl–Ag 180°) and 4 Cu. Through its 6 Cl, Ag2 shares edges with 6 Ag and 2 Cu, and corners with 2 Ag (Ag–Cl–Ag 180°) and 4 Cu. Through its 4 Cl, Cu shares edges with 2 Ag, and corners with 4 Ag and 3 Cu (Cu–Cl–Cu 82 to 180°).", "The strongest bonds, judged by their lengths, form layers, and the shortest contact between those is Cu–Cl at 3.37 Å.", "Another structure of this formula, one from Alexandria in space group C2/m, lies 14 meV per atom above the crystal."]}, "run_times": {"relaxation_and_ground_state": ["The learned potential PET-MAD, first guess at the structure, which DFT may not use (9 atoms): 11 s on 4 vCPUs (AMD EPYC).", "r²SCAN+rVV10 single point, 3 runs (9 atoms): from 12 s (120 k-points, light settings) to 15 s (48 k-points, spin-polarised) on 4 vCPUs (Intel Xeon), summing to 41 s.", "r²SCAN+rVV10 single point, 31 runs (spin-polarised, light settings): from 5 s (9 atoms, 120 k-points) to 2.9 min (36 atoms, 60 k-points) on 16 vCPUs (Intel Xeon), summing to 12 min.", "r²SCAN+rVV10 relaxation, 16 runs (spin-polarised): from 7 s (9 atoms, 100 k-points, 2 steps) to 17 min (36 atoms, 160 k-points, 7 steps) on 16 vCPUs (Intel Xeon), summing to 44 min.", "r²SCAN+rVV10 single point, 2 runs (18 atoms, 60 k-points, spin-polarised, light settings): 45 s to 1.9 min each on 16 vCPUs (Intel Xeon).", "r²SCAN+rVV10 single point with band energies, 2 runs (36 atoms, 160 k-points, spin-polarised): 2.4 min (bands at 45 k-points) and 5.6 min (bands at 115 k-points) on 16 vCPUs (Intel Xeon).", "Together these used 18 vCPU-hours."]}}